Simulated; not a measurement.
{"formula": "Cu2NiO4", "space_group": "C2/c", "property": "surface energy and band edges", "of": {"face": "(1 1 1)", "termination": "half a plane of O, with half a plane of CuO2 at 1.39 Å, O at 1.57 Å, O at 1.79 Å, Ni at 2.21 Å, O at 2.36 Å, 3 Cu at 2.61 Å, half a plane of O at 2.85 Å and Ni at 3.00 Å beneath it as cut"}, "method": {"name": "r²SCAN+U (U = 2.4 eV on Ni) on a slab", "program": "dft"}, "notes": ["The cut isn't flat, but goes round some atoms.", "The cut breaks 13.9 Ni–O (2.08 to 2.09 Å) and 7.0 Cu–O (1.83 to 1.87 Å) bonds per nm², for the two new faces together.", "With a U, the d or f electrons at a face may have several states, and no other was sought.", "The slab is bare and stoichiometric. A learned potential (PET-OMat) chose its cut and starting positions, from which r²SCAN+U relaxed it, with its middle held.", "The remaining notes are on the crystal's structure and ground state.", "r²SCAN binds monovalent Cu in oxides too weakly against divalent Cu and the metal, by about 0.1 eV for each Cu atom in our test against measurement. So it makes Cu₂O unstable against CuO and Cu, though the real one is stable.", "In our tests on oxides of divalent Mn or Ni, the gap in r²SCAN with a U was mostly too narrow, by up to 1.8 eV.", "r²SCAN+U can choose the wrong magnetic order, or give one to a crystal that really has none."], "caution": "Some of these results are doubtful; see the notes after them.", "structure": {"cell": {"a": 7.344, "b": 9.602, "c": 5.285, "beta": 133.24}, "sites": [["Cu", "4a", 0, 0, 0], ["Cu", "4c", 0.25, 0.25, 0], ["Ni", "4e", 0, 0.4186, 0.25], ["O", "8f", 0.1776, 0.1617, 0.6366], ["O", "8f", 0.2001, 0.4166, 0.7782]], "relaxed_in": "r²SCAN+U (U = 2.4 eV on Ni)", "starting_structure": "a calculated one from the Materials Project", "slab": {"atoms": 224, "thickness_A": 18.9, "surface_cell": {"a": 9.54, "b": 12.09, "gamma": 86.3}}}, "values": {"surface_energy_J_per_m2": null, "ionisation_energy_eV": null, "electron_affinity_eV": null}, "ground_state": {"method": "r²SCAN+U", "program": "dft", "energy_above_hull_meV_per_atom": 75, "magnetic_order": "antiferromagnetic"}, "notes_on_the_results": {"notes": ["The slab, or the cell that it's set against, may not have kept the crystal's state of spins and orbitals, since the slab has under a quarter of that cell's gap. So its figures are unreliable, and none is given as a value."], "on_the_method": {"known_error": "None applies, since it gives no value."}}, "run_times": {"this_property": ["The learned potential PET-OMat, first guess at the structure, which DFT may not use (28 atoms): 9 s on 4 vCPUs (Intel Xeon).", "The learned potential PET-OMat, screening and relaxations of candidate slabs, 6 runs: from 10 s (at most 96 atoms) to 8.0 min (at most 175 atoms, 6 faces) on 16 vCPUs, summing to 17 min.", "r²SCAN+U relaxation in a fixed cell (84 atoms, 15 k-points, spin-polarised, cell with vacuum, 6 steps): 6.5 min on 16 vCPUs (AMD EPYC).", "r²SCAN+U single point (84 atoms, 18 k-points, spin-polarised, cell with vacuum): 3.9 min on 16 vCPUs (AMD EPYC).", "r²SCAN+U single point (28 atoms, 126 k-points, spin-polarised): 1.9 min on 4 vCPUs (Intel Xeon 6975P-C).", "r²SCAN+U relaxation in a fixed cell, 4 runs (spin-polarised, cell with vacuum): from 8.7 min (112 atoms, 9 k-points, 7 steps) to 16 min (168 atoms, 9 k-points, 6 steps) on 16 vCPUs (AMD EPYC), summing to 51 min.", "r²SCAN+U relaxation in a fixed cell, 2 runs (224 atoms, spin-polarised, cell with vacuum): 19 min (6 k-points, 7 steps) and 28 min (12 k-points, 6 steps) on 32 vCPUs (Intel Xeon).", "r²SCAN+U single point, 7 runs (spin-polarised): from 49 s (28 atoms, 135 k-points) to 11 min (140 atoms, 9 k-points, cell with vacuum) on 16 vCPUs (AMD EPYC), summing to 42 min.", "r²SCAN+U single point (28 atoms, 108 k-points, spin-polarised): 1.7 min on 4 vCPUs (Intel Xeon 6975P-C).", "r²SCAN+U single point (224 atoms, 30 k-points, spin-polarised, cell with vacuum): 38 min on 32 vCPUs (Intel Xeon).", "r²SCAN+U single point with band energies, 4 runs (spin-polarised): from 22 s (28 atoms, 32 k-points, bands at 1 k-point) to 18 min (168 atoms, 9 k-points, bands at 14 k-points, cell with vacuum) on 16 vCPUs (AMD EPYC), summing to 35 min.", "r²SCAN+U single point with band energies (224 atoms, 30 k-points, bands at 14 k-points, spin-polarised, cell with vacuum): 71 min on 32 vCPUs (Intel Xeon).", "HSE06 single point with band energies (28 atoms, 32 k-points, bands at 3 k-points, spin-polarised): 1.9 min on 16 vCPUs (AMD EPYC).", "HSE06 single point (84 atoms, 8 k-points, spin-polarised, cell with vacuum): 28 min on 16 vCPUs (AMD EPYC).", "Together these used 133 vCPU-hours.", "These runs were for 3 cuts of its faces together."]}}